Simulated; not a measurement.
{"formula": "Sc4MnRu3", "space_group": "I4/mmm", "property": "electric field gradients and quadrupole couplings", "method": {"name": "r²SCAN", "program": "dft", "known_error": "In our tests on 74 crystals, none a known magnet or with a U, 83 quadrupole couplings lay typically 10% from the measured ones, but small ones can be far off, and in four salts with nearly degenerate d orbitals Fe's Mössbauer splittings were mostly 1.6 to 3 times too large."}, "notes": ["The gradients are for atoms at rest. Vzz is the tensor's principal value of largest size. A coupling is the size of eQVzz/h, for the isotope's tabulated quadrupole moment Q (Stone, IAEA, INDC(NDS)-0833, 2021). A site's number counts its element's sites in the structure's order.", "The gradients are those of the magnetic state, whose order, uneven filling of the orbitals or slight distortion can give a site a gradient or an asymmetry that the structure's symmetry forbids. Where it makes a site's atoms differ, the largest is given. An NQR line leaves out the hyperfine field of that order, which would split it.", "The remaining notes are on the crystal's structure and ground state.", "r²SCAN can give a metal moments that are too large, or that the real one lacks, and can choose the wrong order."], "caution": "Some of these results are doubtful; see the notes after them.", "values": {"sites": {"Sc": {"Vzz_1e21_V_per_m2": -0.84, "asymmetry": 0.59, "Vzz_axis": "at right angles to c", "isotope": "45Sc", "quadrupole_coupling_size_MHz": 4.45, "highest_NQR_line_MHz": 0.919}, "Mn": {"Vzz_1e21_V_per_m2": null}, "Ru1": {"Vzz_1e21_V_per_m2": 1.01, "asymmetry": 0.33, "isotope": "101Ru", "quadrupole_coupling_size_MHz": 11.2, "highest_NQR_line_MHz": 3.3}, "Ru2": {"Vzz_1e21_V_per_m2": null}}}, "structure": {"cell": {"a": 4.56, "c": 12.983}, "sites": [["Sc", "8g", 0, 0.5, 0.1307], ["Mn", "2a", 0, 0, 0], ["Ru", "2b", 0, 0, 0.5], ["Ru", "4e", 0, 0, 0.2464]], "relaxed_in": "r²SCAN", "starting_structure": "a calculated one from the Alexandria database"}, "ground_state": {"method": "r²SCAN", "program": "dft", "energy_above_hull_meV_per_atom": 0, "magnetic_order": "antiferromagnetic"}, "notes_on_the_results": {"notes": ["In 10²¹ V/m², Vzz comes out as +0.12 (asymmetry 0.67) at Mn and +0.38 (asymmetry 0.42) at Ru2. That isn't given as a value, since it changes much with the k-points.", "At Sc, a coarser mesh of k-points changes the gradient by 6%.", "At Ru1, a coarser mesh of k-points may change the gradient by up to a quarter, or by 0.04 × 10²¹ V/m² where it is small."]}, "run_times": {"this_property": ["r²SCAN single point with electric field gradients, 2 runs (16 atoms, spin-polarised): 39 s (392 k-points) and 72 s (784 k-points) on 16 vCPUs (AMD EPYC)."]}}